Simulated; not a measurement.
{"material": "amorphous SiO₂/largely crystalline HfO₂ with an oxide layer of 75% Sr and 25% Pr", "family": "dipole layers between amorphous silica and largely crystalline hafnia", "design": {"dopant": "Sr", "codopant": "Pr", "share": 25}, "added_cations_1e14_per_cm2": {"Pr": 1.81, "Sr": 5.44}, "method": "Learned potentials made this structure. NEP89 quenched the two films, and PET-MAD relaxed them, and then, with every mass set to 25 u, melted the middle of the stack at 5000 K, held it at 3200 K for 4.5 ps, cooled it to 1400 K in 9 ps and then to 100 K, and relaxed it. r²SCAN in our DFT code at 500 eV (PAW, Γ point, dipole correction) then relaxed it for up to 12 steps, towards 0.12 eV/Å. Atoms tagged 0 stayed where the potentials put them, and those tagged 2 moved as one body. The undoped stacks' and crystalline oxides' values were calculated beforehand in our DFT code, with the same PAW files. A threshold shift is the vacuum step of a blank, which is the same stack with a layer of HfO₂, less this stack's. The learned potential is poor for open 4f shells, so it melted La in place of Pr, and only the DFT relaxation tells the two apart. There Pr is trivalent, with its 4f electrons held in the core, so their levels are left out of the gap.", "check_against_measurements": "This method missed its check: for six elements, differences between mean shifts were 0.32 V off, where 0.25 was allowed and predicting no change gives 0.44. That supports a large change's direction, and not its size. The other quantities are unchecked. No measured shift was compared for Pr. Measured with Sr alone, in other stacks: the most negative of five caps of unknown dose (Kirsch et al., Applied Physics Letters, 2008), whose shifts were 0.25 to 0.6 V in size (Sivasubramani et al., VLSI Symposium 2007).", "limits": "There is no silicon channel, gate metal or fixed charge, and the layer was put at the interface by hand. The potentials have no explicit long-range electrostatics. PET-MAD's energies favour large dipoles more than r²SCAN's do, so it probably exaggerates differences between layers. The slab's free faces can set its gap. The melt's height is fixed by an assumed volume for each oxide, which the added thickness mostly repeats.", "note": "This is one small glass. Its step scatters from glass to glass by 0.6 to 1.2 V, depending on the layer, so only the mean of many is a prediction. A state's shares are as our DFT code divides it among the atoms, and another division would give other shares.", "caution": "Some of these results are doubtful; see the notes after them.", "zero_of_the_shifts": "The blank only adds HfO₂ to HfO₂, which should shift nothing, yet its vacuum step lies 0.26 ± 0.05 V from that of the stack with no layer, for an unknown cause. So the zero of these shifts is unsure by about that much, and those from the blank were mostly more negative than the measured ones.", "threshold_shift_of_all_cells_V": {"mean": -0.888, "standard_error": 0.077, "cells": 127, "mean_from_the_stack_with_no_layer": -0.621}, "r2SCAN": {"vacuum_step_hafnia_less_silica_eV": -0.14, "slab_gap_eV": 4.107, "highest_filled_state_shares": {"O": 0.95, "Si": 0.0, "Hf": 0.05, "Pr": 0.0, "Sr": 0.0}, "lowest_empty_state_shares": {"O": 0.61, "Si": 0.12, "Hf": 0.06, "Pr": 0.03, "Sr": 0.17}, "threshold_shift_V": -1.701, "largest_force_left_eV_per_angstrom": 0.074, "dopants": {"Pr": {"effective_coordination_number": 6.21, "oxygen_bond_angstrom": 2.47, "share_of_its_oxygens_on_Si": 0.27, "share_of_its_oxygens_on_Hf": 0.73}, "Sr": {"effective_coordination_number": 5.23, "oxygen_bond_angstrom": 2.524, "share_of_its_oxygens_on_Si": 0.55, "share_of_its_oxygens_on_Hf": 0.45}}, "Si_O_Si_bridges": 44, "oxygens_on_one_Si": 8, "O_O_bonds": 0}, "structure_from_the_learned_potentials": {"cell_angstrom": [10.5, 10.5, 29.0], "elements": "O Si O Si O O Si Si O Si O Si O O O O Si O O O O Si Si O O O Si O O O O O Si O O O O Si O O O O Si O O Si Si Si O O O Si O O Si O O O O O O Si Si O O O O O Si Si Si Si O Hf O O Hf O O O Hf Hf O O O Hf O Hf O Hf O O Hf O O O O Hf O O O O O Hf Hf O O Hf Hf O O Hf Hf O Hf O O Hf O O O O O O O O Hf O Hf O Hf O O O O O O Hf O O O Hf Hf Hf O O O Pr O Sr Sr Sr O O Sr Sr O Pr Sr O O", "tags": "00111000011111000101011110011001010101110110101111110011011000000000001111222222211212111121222212111111212122222222212111122221112212121111211111111111111111111", "positions_angstrom": [[10.264, 2.8, 5.282], [2.263, 7.018, 6.827], [7.244, 7.661, 14.343], [7.338, 0.755, 12.083], [3.648, 7.128, 10.837], [3.798, 2.827, 8.071], [10.419, 5.594, 7.322], [8.931, 3.667, 5.791], [3.517, 6.931, 5.824], [6.143, 6.743, 13.538], [5.747, 2.319, 9.561], [4.07, 2.342, 9.587], [8.389, 4.205, 11.296], [8.758, 1.693, 12.099], [2.628, 7.058, 8.407], [5.298, 7.05, 7.647], [6.586, 6.3, 8.24], [6.368, 10.049, 15.168], [7.691, 7.498, 8.305], [8.872, 6.651, 10.521], [1.378, 5.684, 6.643], [7.536, 9.311, 14.357], [3.61, 7.7, 12.384], [6.729, 2.865, 16.884], [0.902, 10.29, 11.058], [4.754, 1.205, 6.13], [3.985, 2.627, 6.467], [6.825, 0.198, 10.608], [2.013, 0.883, 13.166], [5.816, 10.239, 8.101], [1.142, 0.468, 5.912], [5.163, 7.834, 12.852], [9.658, 3.0, 8.352], [3.088, 9.247, 12.329], [2.437, 2.69, 5.919], [0.358, 3.181, 11.265], [10.167, 6.987, 8.099], [7.666, 5.62, 10.95], [3.069, 3.096, 10.618], [2.763, 6.786, 13.354], [7.506, 3.908, 5.005], [1.173, 7.901, 10.305], [5.724, 0.639, 9.505], [3.308, 9.922, 7.222], [9.027, 2.304, 9.625], [5.055, 7.336, 6.06], [0.591, 9.369, 9.781], [9.059, 7.56, 9.151], [6.575, 5.646, 9.747], [7.761, 9.882, 12.853], [9.495, 9.038, 9.603], [1.859, 3.928, 11.37], [1.452, 8.335, 6.318], [1.031, 9.946, 8.319], [2.331, 6.8, 9.971], [4.082, 0.698, 9.86], [5.306, 8.948, 5.836], [1.737, 5.367, 10.531], [5.485, 5.667, 14.5], [5.923, 6.235, 5.194], [10.247, 4.506, 8.504], [1.723, 9.815, 6.897], [6.281, 4.722, 5.766], [6.855, 5.044, 7.255], [4.933, 3.802, 5.838], [8.547, 2.899, 7.174], [9.44, 5.187, 6.101], [0.447, 2.175, 7.767], [0.943, 2.064, 6.198], [4.836, 10.209, 6.795], [1.594, 9.972, 12.557], [9.28, 2.866, 11.102], [1.962, 4.108, 12.949], [1.422, 1.803, 17.396], [0.603, 6.421, 23.932], [0.598, 8.863, 23.994], [9.352, 2.475, 23.571], [2.349, 6.47, 21.973], [4.098, 6.42, 23.93], [2.35, 1.222, 21.989], [2.349, 7.716, 23.562], [4.694, 2.158, 17.25], [0.997, 3.412, 16.226], [9.349, 9.195, 22.18], [8.983, 4.259, 15.049], [5.852, 2.475, 23.571], [4.345, 0.049, 20.298], [6.104, 1.139, 19.938], [5.744, 0.443, 18.055], [2.098, 7.247, 19.744], [5.846, 6.474, 21.972], [4.009, 7.865, 20.068], [0.602, 5.057, 22.455], [2.35, 3.94, 22.174], [7.6, 8.863, 23.995], [0.6, 3.619, 23.99], [7.601, 10.264, 20.379], [9.35, 7.718, 23.564], [7.892, 2.22, 19.662], [0.894, 0.558, 15.931], [9.011, 9.241, 17.855], [0.696, 5.132, 20.34], [0.646, 6.334, 15.434], [9.363, 5.93, 19.619], [4.1, 10.309, 22.471], [0.126, 10.485, 20.299], [9.352, 6.47, 21.976], [10.132, 4.924, 16.43], [7.601, 10.311, 22.474], [5.851, 3.945, 22.176], [7.601, 1.177, 23.948], [2.35, 2.472, 23.572], [0.6, 10.309, 22.472], [9.354, 3.941, 22.172], [7.603, 5.057, 22.453], [0.603, 1.176, 23.948], [4.098, 8.861, 23.992], [9.93, 1.856, 19.925], [4.101, 1.175, 23.947], [5.401, 2.871, 19.184], [4.122, 5.18, 20.317], [9.222, 4.201, 18.385], [8.859, 9.33, 15.275], [5.851, 9.199, 22.184], [7.604, 3.62, 23.986], [5.85, 1.226, 21.989], [5.849, 7.717, 23.562], [4.44, 2.578, 15.34], [9.17, 9.085, 19.771], [5.584, 8.205, 18.222], [4.1, 5.056, 22.455], [2.349, 9.195, 22.181], [7.578, 5.064, 20.341], [9.351, 1.222, 21.99], [3.121, 3.301, 17.807], [7.598, 6.422, 23.926], [1.246, 2.59, 19.478], [2.521, 4.213, 19.492], [10.017, 1.377, 18.04], [2.241, 8.676, 18.302], [4.099, 3.618, 23.988], [7.16, 3.86, 18.6], [4.082, 9.518, 18.625], [5.731, 6.726, 19.787], [2.205, 5.828, 18.396], [6.263, 5.646, 18.142], [7.0, 5.987, 12.361], [7.41, 7.595, 17.012], [3.229, 0.678, 17.503], [6.666, 3.539, 14.485], [4.344, 0.595, 13.891], [3.05, 4.95, 15.036], [0.704, 9.001, 13.492], [9.384, 6.526, 17.594], [7.998, 0.706, 16.875], [0.401, 6.64, 13.035], [7.807, 7.49, 19.685], [0.48, 8.828, 16.156], [0.414, 2.277, 14.082], [0.098, 7.654, 19.873], [6.262, 1.632, 12.851]]}, "structure_after_r2SCAN": {"cell_angstrom": [10.5, 10.5, 29.0], "elements": "O Si O Si O O Si Si O Si O Si O O O O Si O O O O Si Si O O O Si O O O O O Si O O O O Si O O O O Si O O Si Si Si O O O Si O O Si O O O O O O Si Si O O O O O Si Si Si Si O Hf O O Hf O O O Hf Hf O O O Hf O Hf O Hf O O Hf O O O O Hf O O O O O Hf Hf O O Hf Hf O O Hf Hf O Hf O O Hf O O O O O O O O Hf O Hf O Hf O O O O O O Hf O O O Hf Hf Hf O O O Pr O Sr Sr Sr O O Sr Sr O Pr Sr O O", "tags": "00111000011111000101011110011001010101110110101111110011011000000000001111222222211212111121222212111111212122222222212111122221112212121111211111111111111111111", "positions_angstrom": [[10.264, 2.8, 5.282], [2.263, 7.018, 6.827], [7.382, 7.837, 14.199], [7.46, 0.891, 11.956], [3.744, 7.32, 10.737], [3.798, 2.827, 8.071], [10.419, 5.594, 7.322], [8.931, 3.667, 5.791], [3.517, 6.931, 5.824], [6.216, 6.953, 13.462], [5.817, 2.398, 9.452], [4.148, 2.412, 9.587], [8.44, 4.27, 11.292], [8.894, 1.8, 12.098], [2.628, 7.058, 8.407], [5.298, 7.05, 7.647], [6.586, 6.3, 8.24], [6.472, 10.225, 14.974], [7.691, 7.498, 8.305], [8.894, 6.697, 10.507], [1.378, 5.684, 6.643], [7.65, 9.49, 14.177], [3.73, 7.921, 12.275], [6.908, 3.289, 16.596], [0.923, 10.407, 11.0], [4.754, 1.205, 6.13], [3.985, 2.627, 6.467], [6.987, 0.328, 10.47], [2.128, 1.127, 12.983], [5.816, 10.239, 8.101], [1.142, 0.468, 5.912], [5.295, 8.053, 12.713], [9.658, 3.0, 8.352], [3.199, 9.462, 12.204], [2.437, 2.69, 5.919], [0.458, 3.307, 11.21], [10.167, 6.987, 8.099], [7.698, 5.67, 10.939], [3.196, 3.226, 10.612], [2.883, 7.002, 13.23], [7.506, 3.908, 5.005], [1.21, 7.976, 10.325], [5.802, 0.718, 9.454], [3.308, 9.922, 7.222], [9.066, 2.344, 9.652], [5.055, 7.336, 6.06], [0.593, 9.42, 9.789], [9.067, 7.591, 9.136], [6.596, 5.649, 9.742], [7.867, 9.991, 12.66], [9.507, 9.066, 9.591], [1.965, 4.052, 11.352], [1.452, 8.335, 6.318], [1.031, 9.946, 8.319], [2.393, 6.905, 9.977], [4.186, 0.78, 9.906], [5.306, 8.948, 5.836], [1.831, 5.472, 10.51], [5.535, 5.939, 14.459], [5.923, 6.235, 5.194], [10.247, 4.506, 8.504], [1.723, 9.815, 6.897], [6.281, 4.722, 5.766], [6.855, 5.044, 7.255], [4.933, 3.802, 5.838], [8.547, 2.899, 7.174], [9.44, 5.187, 6.101], [0.447, 2.175, 7.767], [0.943, 2.064, 6.198], [4.836, 10.209, 6.795], [1.711, 10.184, 12.468], [9.384, 2.97, 11.094], [2.059, 4.281, 12.913], [1.573, 2.171, 17.167], [0.762, 6.912, 23.612], [0.756, 9.354, 23.674], [9.511, 2.966, 23.251], [2.507, 6.961, 21.654], [4.257, 6.911, 23.611], [2.508, 1.714, 21.67], [2.507, 8.207, 23.243], [4.871, 2.554, 16.967], [1.113, 3.753, 16.007], [9.508, 9.686, 21.861], [9.172, 4.593, 14.743], [6.01, 2.966, 23.252], [4.492, 0.521, 19.986], [6.262, 1.584, 19.633], [5.926, 0.871, 17.754], [2.249, 7.641, 19.43], [6.005, 6.965, 21.653], [4.123, 8.328, 19.779], [0.761, 5.548, 22.136], [2.508, 4.432, 21.854], [7.759, 9.354, 23.676], [0.759, 4.11, 23.67], [7.762, 10.732, 20.065], [9.508, 8.21, 23.244], [8.018, 2.711, 19.414], [1.029, 0.886, 15.758], [9.213, 9.715, 17.595], [0.892, 5.63, 20.004], [0.827, 6.638, 15.266], [9.523, 6.398, 19.326], [4.258, 10.8, 22.152], [0.288, 10.986, 19.979], [9.511, 6.962, 21.657], [10.25, 5.254, 16.193], [7.76, 10.802, 22.154], [6.01, 4.436, 21.857], [7.76, 1.668, 23.629], [2.509, 2.963, 23.252], [0.758, 10.8, 22.153], [9.512, 4.432, 21.852], [7.762, 5.548, 22.133], [0.762, 1.666, 23.628], [4.257, 9.352, 23.672], [10.059, 2.37, 19.63], [4.26, 1.666, 23.627], [5.534, 3.322, 18.878], [4.279, 5.663, 19.988], [9.37, 4.635, 18.125], [8.97, 9.56, 15.076], [6.01, 9.69, 21.864], [7.762, 4.111, 23.667], [6.009, 1.718, 21.67], [6.008, 8.208, 23.243], [4.621, 2.892, 15.049], [9.353, 9.563, 19.51], [5.732, 8.659, 17.979], [4.258, 5.548, 22.135], [2.508, 9.686, 21.861], [7.724, 5.543, 20.028], [9.51, 1.712, 21.671], [3.285, 3.716, 17.46], [7.757, 6.913, 23.607], [1.398, 3.058, 19.177], [2.714, 4.637, 19.152], [10.119, 1.871, 17.761], [2.392, 9.065, 17.947], [4.258, 4.109, 23.668], [7.289, 4.31, 18.314], [4.221, 9.948, 18.342], [5.864, 7.185, 19.487], [2.396, 6.236, 18.044], [6.421, 6.104, 17.844], [7.006, 6.05, 12.329], [7.591, 8.062, 16.821], [3.404, 1.086, 17.225], [6.797, 3.855, 14.194], [4.442, 0.835, 13.773], [3.165, 5.246, 15.02], [0.879, 9.225, 13.456], [9.577, 6.955, 17.297], [8.189, 1.119, 16.548], [0.51, 6.852, 12.949], [7.986, 7.959, 19.359], [0.616, 9.09, 16.016], [0.524, 2.518, 13.957], [0.268, 8.12, 19.548], [6.367, 1.787, 12.667]]}, "notes_on_the_results": {"known_limit": "Where our DFT code holds a lanthanide's 4f shell in the core, it uses pslibrary's PAW files with an added f projector. That projector was set by agreement with VASP, so a repeat in VASP isn't wholly independent. "}, "run_times": ["melt and quench of 2 cells with the learned potential PET-MAD, 64 runs (161 atoms): 2,069 to 5,123 s each on 4 vCPUs (AMD EPYC, Intel Xeon).", "r²SCAN relaxation in our DFT code, 127 runs (161 atoms): 134 to 1,292 s each on 16 vCPUs (AMD EPYC, Intel Xeon).", "HSE06 single point in our DFT code, 4 runs (161 atoms): 418 to 782 s each on 16 vCPUs (AMD EPYC, Intel Xeon)."]}